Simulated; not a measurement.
{"formula": "CaRuGa5", "space_group": "P4/mmm", "property": "optical response and colour of a metal", "method": {"name": "r²SCAN", "program": "dft", "known_error": "In our tests on 21 metals, its reflectance near 633 nm missed the measured one by 4 percentage points in the median, but by 19 to 28 in copper, TiN and AuAl₂, and in an earlier test by 38 in VN."}, "notes": ["The spectrum is that of independent particles, without local fields or spin–orbit coupling. The free electrons' damping isn't calculated, but taken as 0.1 eV. The transitions between bands are smeared by 0.1 eV, and their lifetimes, which would smooth peaks and dips, are left out.", "A reflectance is a flat surface's at normal incidence, and the colour is that of its mirror reflection in daylight. They and ε are means over polarisations. The film is free-standing and has that mean ε, and the sunlight is AM1.5G. The sphere is far smaller than the wavelength, and a value for a range is a mean over photon energy. The dip is the lowest clear local minimum from 390 to 750 nm, and its place is only rough.", "The lowest plasmon is taken as the first energy at which ε₁ rises through zero with an ε₂ under 2, or under 5 if that zero is sharp. The strongest peak of energy loss can lie far higher. Over 8 eV ε₁ often grazes zero, so the plasmon can be many eV wide, and another zero could have counted. Its energy hasn't been tested against measurement."], "values": {"unscreened_plasma_energy_of_free_electrons_eV": 4.76, "least_unscreened_plasma_energy_over_polarisations_eV": 4.67, "polarisation_of_plasmon_and_onset": "none, as they are those of the mean ε", "lowest_plasmon_eV": 14.51, "interband_onset_eV": null, "reflectance_percent": {"450 nm": 59, "550 nm": 59, "633 nm": 61, "650 nm": 61}, "permittivity_at_633_nm": {"ε1": -3.7, "ε2": 26}, "dip_in_reflectance": {"wavelength_nm": 490, "reflectance_percent": 56}, "interband_ε2": {"0.5 eV": 41, "0.75 eV": 40, "1 eV": 30, "1.25 eV": 30, "1.5 eV": 31, "2 eV": 25, "3 eV": 15, "5 eV": 6.4}, "plasmonic_quality_−ε1/ε2_at_633_nm": 0.14, "colour_CIELAB": {"L*": 81, "a*": 3, "b*": 0, "C*": 3}, "sunlight_absorbed_by_an_opaque_piece_percent": 38, "daylight_through_a_10_nm_film_percent": 19, "width_of_hyperbolic_range_eV": 0.0, "absorption_of_a_small_sphere_in_water_um2_per_um3": {"400 to 700 nm": 13, "700 to 1350 nm": 4.5}, "mean_interband_ε2_from_800_to_2500_nm": 34}, "structure": {"cell": {"a": 4.329, "c": 6.8}, "sites": [["Ca", "1a", 0, 0, 0], ["Ru", "1b", 0, 0, 0.5], ["Ga", "1c", 0.5, 0.5, 0], ["Ga", "4i", 0, 0.5, 0.3049]], "relaxed_in": "r²SCAN", "starting_structure": "a calculated one from the Alexandria database"}, "ground_state": {"method": "r²SCAN", "program": "dft", "energy_above_hull_meV_per_atom": 124, "magnetic_order": "none"}, "notes_on_the_results": {"notes": ["The free electrons' plasma energy is 4.76 eV (4.8 across c and 4.7 along c). The mean ε₁ first rises through zero at 1.16 eV, but with an ε₂ of 29 that is too damped to count as a plasmon. The lowest zero that is sharp, or has little loss, is the plasmon at 14.51 eV.", "The mean ε₂ of the transitions between bands is already over 1 at 0.3 eV, the lowest energy that is looked at, so no onset is given. A clear window, in which it stays under 1 just above the plasmon, is looked for only where the plasmon lies under 5 eV.", "At 633 nm, by axis, ε is −5.8 + 21i across c and 0.48 + 37i along c. Depending on the polarisation, it reflects 60% across c and 63% along c, a contrast of 3 points.", "The absorption of a small sphere of it in water has no strong, clear peak between 0.5 and 5 eV, but rises to 89 μm² per μm³ by 5 eV. The sphere's plasmon needs ε₁ near −3.5 and a small ε₂.", "From 1.09 eV to 1.96 eV, ε₁ is negative for one polarisation and positive for another. But to count as hyperbolic it has to be larger in size than ε₂ in both, and no such range is 0.05 eV wide. Within that stretch it comes nearest at 1.63 eV, where ε is −5.5 + 28i across c and 6.8 + 35i along c."]}, "run_times": {"this_property": ["r²SCAN single point with independent-particle optics (7 atoms, 490 k-points, 245-point k-mesh for the optics, 96 bands, k·p interpolation between the k-points): 53 s on 4 vCPUs (Intel Xeon)."]}}